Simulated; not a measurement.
{"formula": "MgMnP4O12", "space_group": "C2/c", "property": "Bader charges", "method": {"name": "r²SCAN+U (U = 1.7 eV on Mn), with Bader's analysis of the density", "program": "our DFT code", "known_error": "In our tests on over 100 crystals, our DFT code's and VASP's mean charges of an element differed by 0.01 e in the median, and by about 0.3 e at most, in perchlorates, where our DFT code's match a calculation with all the electrons."}, "notes": ["Sites are numbered by element in the order of the structure's list, and are given only where an element's atoms differ by 0.05 e or more.", "A Bader charge is not an oxidation state: in a salt it's usually smaller, and in an alloy it also counts how the atoms share the space.", "Our own script averages the atoms' charges, and gives any maximum of the density on a bond between two like atoms of a non-metal or metalloid to those atoms.", "The remaining notes are on the crystal's structure and ground state.", "In our tests on oxides of divalent Mn or Ni, the gap in r²SCAN with a U was mostly too narrow, by up to 1.8 eV.", "r²SCAN+U can choose the wrong magnetic order, or give one to a crystal that really has none."], "values": {"mean_charges_e": {"Mg": 1.8, "Mn": 1.63, "P": 3.89, "O": -1.58}, "charges_of_unlike_sites_e": {"O1": -1.57, "O2": -1.58, "O3": -1.61, "O4": -1.6, "O5": -1.58, "O6": -1.54}, "mean_basin_volumes_Å3": {"Mg": 4.8, "Mn": 9.7, "P": 2.8, "O": 16.1}}, "structure": {"cell": {"a": 11.94, "b": 8.323, "c": 10.236, "beta": 119.55}, "sites": [["Mg", "4e", 0, 0.546, 0.25], ["Mn", "4c", 0.25, 0.25, 0], ["P", "8f", 0.0098, 0.2404, 0.4796], ["P", "8f", 0.1966, 0.0107, 0.6925], ["O", "8f", 0.0281, 0.378, 0.4025], ["O", "8f", 0.0416, 0.2669, 0.9139], ["O", "8f", 0.0785, 0.1095, 0.1434], ["O", "8f", 0.1433, 0.1463, 0.5652], ["O", "8f", 0.1987, 0.4273, 0.8228], ["O", "8f", 0.2285, 0.077, 0.84]], "relaxed_in": "r²SCAN+U (U = 1.7 eV on Mn)", "starting_structure": "a calculated one from the Materials Project"}, "ground_state": {"method": "r²SCAN+U", "program": "our DFT code", "energy_above_hull_meV_per_atom": 5, "magnetic_order": "antiferromagnetic"}, "run_times": {"this_property": ["Our DFT code, r²SCAN+U single point with Bader charges (36 atoms, 100 k-points, spin-polarised): 82 s on 16 vCPUs (AMD EPYC)."]}}